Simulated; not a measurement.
{"formula": "Na5MoO4N", "space_group": "Cmcm", "property": "large polarons", "method": {"name": "r²SCAN, by Fröhlich's model and Feynman's solution of it, from the band masses, the Born charges and the vibrations at Γ", "program": "dft", "known_error": "In our tests on six simple semiconductors and halides, the electrons' coupling lay within 20% of the value that follows from measurements in five (listed by Devreese, arXiv:cond-mat/0004497) and was half of it in CuCl (whose measured phonon we took from memory), and holes, edges of d or f bands and compounds of Pb, Bi or Po weren't tested."}, "notes": ["The remaining notes are on the crystal's structure and ground state.", "The gap in r²SCAN is typically 20 to 30% too narrow, by our tests."], "caution": "Some of these results are doubtful; see the notes after them.", "values": {"electron_frohlich_coupling": null, "electron_polaron_binding_meV": null, "electron_polaron_mass_m_e": null, "hole_frohlich_coupling": null, "hole_polaron_binding_meV": null, "hole_polaron_mass_m_e": null, "mean_longitudinal_polar_phonon_meV": null}, "structure": {"cell": {"a": 9.766, "b": 5.772, "c": 10.647}, "sites": [["Na", "4a", 0, 0, 0], ["Na", "8e", 0.3095, 0, 0], ["Na", "8g", 0.1883, 0.142, 0.25], ["Mo", "4c", 0, 0.7082, 0.25], ["O", "16h", 0.1376, 0.1958, 0.6274], ["N", "4c", 0, 0.4069, 0.25]], "relaxed_in": "r²SCAN", "starting_structure": "a calculated one from the Materials Project"}, "ground_state": {"method": "r²SCAN", "program": "dft", "energy_above_hull_meV_per_atom": 0, "magnetic_order": "none"}, "notes_on_the_results": {"notes": ["A vibration at Γ is imaginary, at 40i cm⁻¹, so the crystal would distort. That vibration's kinetic energy is 67% Na, 17% N and 10% O. The model can't be solved with that vibration. ε∞, which doesn't depend on the vibrations, is 3.09."]}, "run_times": {"this_property": ["r²SCAN DFPT Γ-point phonons, permittivity and Born charges with their ground state (22 atoms, 32 k-points, further k-points of its own for the field's response): 42 s on 16 vCPUs (AMD EPYC).", "r²SCAN single point with band energies, 2 runs (22 atoms, 32 k-points, bands at 56 k-points): 8 to 9 s each on 16 vCPUs (AMD EPYC).", "Together these used 16 vCPU-minutes."]}}